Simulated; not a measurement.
{"formula": "BaRh2Al9", "space_group": "P6/mmm", "property": "Bader charges", "method": {"name": "r²SCAN, with Bader's analysis of the density", "program": "our DFT code", "known_error": "In our tests on over 100 crystals, our DFT code's and VASP's mean charges of an element differed by 0.01 e in the median, and by about 0.3 e at most, in perchlorates, where our DFT code's match a calculation with all the electrons."}, "notes": ["Sites are numbered by element in the order of the structure's list, and are given only where an element's atoms differ by 0.05 e or more.", "A Bader charge is not an oxidation state: in a salt it's usually smaller, and in an alloy it also counts how the atoms share the space.", "Our own script averages the atoms' charges, and gives any maximum of the density on a bond between two like atoms of a non-metal or metalloid to those atoms.", "Electrons between the atoms, as in an electride, count as an atom's unless the density has a maximum there."], "structure": {"cell": {"a": 8.084, "c": 4.057}, "sites": [["Ba", "1a", 0, 0, 0], ["Rh", "2c", "1/3", "2/3", 0], ["Al", "3f", 0.5, 0, 0], ["Al", "6m", 0.2134, 0.4268, 0.5]], "relaxed_in": "r²SCAN", "starting_structure": "a calculated one from the Open Quantum Materials Database"}, "values": {"mean_charges_e": {"Ba": 1.21, "Rh": -5.23, "Al": 1.03}, "charges_of_unlike_sites_e": {"Al1": 1.65, "Al2": 0.72}, "mean_basin_volumes_Å3": {"Ba": 27.9, "Rh": 39.3, "Al": 13.7}}, "ground_state": {"method": "r²SCAN", "program": "our DFT code", "energy_above_hull_meV_per_atom": 0, "magnetic_order": "none"}, "run_times": {"this_property": ["Our DFT code, r²SCAN single point with Bader charges (12 atoms, 432 k-points): 31 s on 4 vCPUs (AMD EPYC)."]}}